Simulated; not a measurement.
{"material": "amorphous Al₈₀Mg₁₅Si₅ oxide", "nominal_atomic_percent": {"Al": 32.65, "Mg": 6.12, "O": 59.18, "Si": 2.04}, "how_its_cells_were_made": "The learned potential PET-MAD-S 1.6 cooled 6 melts of about 98 atoms (starting temperature 3100 to 3500 K) at 69 to 77 K/ps, with its pressure corrected to DFT's, to 45% of their starting temperature, and then to 300 K in a few ps. VASP, in r²SCAN+rVV10 without spin, then relaxed each glass's atoms and volume at 0 K. Springs kept the hot anions from pairing. So fast a quench leaves more disorder than a real glass has, and the composition may really crystallise or unmix.", "cell": "Number 1 of 6. One cell's values scatter about the glass's.", "atoms_in_the_cell": {"Al": 32, "Mg": 6, "O": 58, "Si": 2}, "structure": {"method": "A learned potential's quench, last relaxed in r²SCAN+rVV10 by our DFT code.", "cubic_cell_side_angstrom": 10.244, "positions_angstrom": {"Al": [[8.49, 0.21, 2.08], [5.86, 9.72, 1.02], [2.05, 3.96, 0.66], [0.14, 4.59, 4.58], [2.6, 3.22, 6.16], [4.12, 4.42, 8.35], [2.93, 5.1, 3.79], [2.66, 9.34, 0.45], [7.97, 6.96, 1.07], [7.38, 5.23, 8.64], [0.7, 8.64, 2.29], [3.31, 8.52, 7.8], [4.36, 2.81, 2.33], [5.17, 6.44, 6.54], [9.95, 2.65, 6.78], [8.57, 3.13, 2.56], [7.95, 7.66, 6.56], [0.48, 5.78, 2.22], [4.35, 0.91, 8.92], [9.76, 7.78, 4.35], [5.94, 4.06, 4.54], [5.81, 5.39, 1.24], [8.24, 8.95, 9.63], [10.1, 6.26, 9.19], [6.16, 9.69, 6.9], [5.54, 9.96, 3.79], [6.59, 6.96, 3.97], [9.34, 3.19, 9.78], [6.13, 2.63, 7.55], [3.97, 7.72, 2.47], [2.7, 8.16, 5.1], [2.76, 6.49, 0.31]], "Mg": [[1.18, 1.61, 1.9], [0.05, 0.44, 4.4], [8.65, 0.51, 7.65], [1.06, 1.28, 8.87], [6.54, 2.52, 0.12], [7.45, 1.79, 5.15]], "O": [[0.75, 7.13, 7.98], [1.2, 9.99, 1.27], [2.98, 7.96, 9.46], [9.37, 9.33, 3.17], [9.08, 7.46, 9.94], [0.45, 6.24, 4.17], [9.66, 7.19, 2.09], [9.41, 3.93, 5.79], [9.42, 2.11, 8.4], [9.26, 1.24, 5.88], [8.09, 7.34, 4.73], [6.74, 1.04, 7.55], [2.76, 0.42, 9.46], [8.61, 0.12, 0.34], [7.71, 9.03, 7.91], [3.51, 1.81, 5.68], [4.59, 9.75, 7.8], [3.52, 4.55, 6.75], [6.93, 8.4, 0.56], [4.19, 9.25, 1.44], [2.21, 7.74, 1.64], [9.4, 1.58, 2.83], [9.83, 4.32, 2.85], [4.36, 6.41, 1.3], [3.29, 6.84, 3.94], [6.45, 0.07, 5.22], [3.71, 9.61, 4.56], [5.45, 3.67, 1.25], [1.84, 4.07, 4.76], [6.2, 3.12, 5.94], [7.18, 3.19, 3.62], [4.53, 2.62, 8.41], [5.5, 5.53, 8.06], [0.05, 9.77, 8.34], [9.23, 4.78, 9.13], [1.39, 2.53, 7.22], [6.73, 0.17, 2.43], [1.2, 8.63, 4.1], [2.88, 2.61, 1.48], [7.04, 3.48, 8.73], [4.5, 1.28, 3.3], [8.11, 6.26, 7.48], [0.98, 5.77, 0.31], [5.56, 0.82, 10.19], [3.15, 4.84, 9.76], [6.96, 6.14, 2.44], [1.95, 9.04, 6.69], [0.74, 2.82, 0.19], [3.65, 7.35, 6.52], [9.66, 8.43, 6.12], [4.37, 4.03, 3.65], [1.77, 1.16, 3.78], [5.83, 5.75, 5.02], [5.51, 8.21, 3.36], [7.04, 5.76, 0.06], [2.12, 5.0, 2.21], [8.24, 2.98, 0.88], [6.16, 7.93, 6.37]], "Si": [[0.51, 8.58, 7.35], [3.24, 0.94, 4.38]]}}, "density": {"method": "The volume that VASP's r²SCAN+rVV10 gave after the learned potential's quench.", "known_error": "It was 4% from the measured density (root mean square) in 45 oxide glasses and dense films.", "g_per_cm3": 3.08}, "thermal_conductivity": {"method": "Calculated by the harmonic theory of Allen and Feldman, in r²SCAN+rVV10 without spin, by our plane-wave PAW DFT code. That relaxed the cell's atoms again at its volume, to 0.003 eV/Å, and found its force constants by perturbation theory, at 500 eV and Γ. They were interpolated to 4×4×4 wavevectors, with the long-ranged forces of the Born charges. A mode's diffusivity sums its couplings to the others by the heat flux, and we gave that sum's delta function a Gaussian's standard deviation of 1.5 meV, which is four spacings of the lower half of the modes. The modes have Bose–Einstein statistics, and the structure is frozen at every temperature. Anharmonicity, the long free paths of sound waves, any electrons' heat and a film's interfaces are left out.", "known_error": "It usually reads low, and it failed its check on films. For about 55 bulk oxide glasses at room temperature, it gave a median 0.8 of the measured value, and 0.65 to 1.1 for eight in ten. About a quarter of those were measured as diffusivities, which we multiplied by our own heat capacities. For 19 oxide and nitride films the median was 0.8 too, but that range was 0.5 to 1.6, and it predicted the changes between one laboratory's films no better than assuming none. In–Zn and In–Ga–Zn oxides read 0.45 to 0.75, and no oxide of Hf or Zr could be checked. Other temperatures are nearly unchecked, and the cold values can be much lower still, as Si₃N₄'s was at 100 K.", "at_300_k_w_per_m_k": 1.54, "along_x_y_and_z_at_300_k_w_per_m_k": [1.6, 1.49, 1.52], "by_temperature_w_per_m_k": {"100 K": 0.588, "150 K": 0.94, "200 K": 1.21, "250 K": 1.4, "300 K": 1.54, "400 K": 1.71, "500 K": 1.81, "600 K": 1.88}}, "dielectric_response": {"method": "Perturbation theory in r²SCAN+rVV10 by our DFT code, on a shifted 2×2×2 mesh, with the ions' part from the harmonic modes at Γ. One soft mode can dominate that part in a cell.", "known_error": "These weren't themselves checked against measurements. In 356 oxide cells both constants were a median 2% above those of a method in VASP, whose static constant erred by about 25% against measured oxides. That one was 1.6 to 1.8 times too high for five of nine films with much La or Zr, and only 0.4 to 0.6 of the four highest measured constants, those of Nb₂O₅, SrTa₂O₆, LaLuO₃ and a bismuth borate.", "electronic_dielectric_constant": 2.77, "static_dielectric_constant": 8.94, "mean_born_charges_e": {"Al": 2.73, "Mg": 2.03, "O": -1.82, "Si": 2.99}}, "run_times": ["r²SCAN+rVV10 relaxation, perturbation theory with a field and Allen–Feldman sums in our DFT code (98 atoms): 334 s on 16 vCPUs (AMD EPYC)."]}